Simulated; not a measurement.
{"formula": "BiOBr", "space_group": "P4/nmm", "property": "the optical frequencies, with the atoms that move in each", "method": {"name": "lattice dynamics at Γ, starting from the crystal as relaxed in vdW-DF3-opt2", "program": "VASP 6.6.1", "run_in": "vdW-DF3-opt2", "as_run": ["VASP calculated the vibrations at Γ from displacements in vdW-DF3-opt2, for the relaxed crystal."], "in_general": "The harmonic frequencies at the zone centre of the primitive cell are calculated in the ground state's own method and magnetic order, for a metal or an insulator. They leave out the longitudinal shift, anharmonicity and the rest of the zone, so they can't show that a crystal is stable. Against 15 or more crystals' measurements, r²SCAN's and HSE06's highest frequency was typically 2 or 3% off, more if soft. Our DFT code gives the force constants, or VASP the forces on displaced atoms, from which our own scripts take them. The scripts impose the crystal's symmetry and the acoustic sum rule, and find the modes."}, "notes": ["VASP calculated the vibrations at Γ from displacements in vdW-DF3-opt2, for the relaxed crystal."], "values": {"lowest_optical_vibration_at_Γ_in_cm⁻¹": 65, "highest_vibration_at_Γ_without_the_longitudinal_shift_in_cm⁻¹": 449}, "structure": {"origin_choice": 2, "cell": {"a": 3.941, "c": 8.127}, "sites": [["Bi", "2c", 0.25, 0.25, 0.1548], ["O", "2a", 0.75, 0.25, 0], ["Br", "2c", 0.25, 0.25, 0.6546]], "relaxed_in": "vdW-DF3-opt2", "starting_structure": "a measured one from the Crystallography Open Database"}, "notes_on_the_results": {"notes": ["Optical vibrations at Γ in cm⁻¹, each with the element that has the largest share of its kinetic energy: 65 (×2, 71% Br), 68 (×2, 100% Bi), 90 (×2, 99% Br), 100 (73% Br), 111 (82% Br), 159 (82% Bi), 269 (×2, 94% O), 372 (100% O), 421 (×2, 100% O), 449 (95% O). In a polar crystal these are the transverse frequencies.", "Each element's frequency in cm⁻¹, if one of its atoms moved in every primitive cell, all in step, with the other atoms held, as a root mean square over sites and directions: Bi 92, O 370 and Br 91. That leaves out the forces between an atom and its own copies, the nearest 3.9 Å away, so an atom that moved alone could be far faster. The root mean square of all the frequencies at Γ, with the three acoustic ones as zero, is 226 cm⁻¹."]}, "run_times": {"this_calculation": ["VASP, vdW-DF3-opt2 forces in one displaced cell for Γ phonons, 8 runs (6 atoms, 128 k-points): 45 to 79 s each on 16 vCPUs, summing to 8.3 min."]}}